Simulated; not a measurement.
{"formula": "RaZnPH", "space_group": "P3m1", "property": "refractive index and optical absorption", "method": {"name": "r²SCAN by independent particles, moved to HSE06's gap, without excitons, local fields, phonons or spin–orbit coupling", "program": "dft", "known_error": "In our tests on 54 crystals with direct gaps over 1.2 eV, it missed the refractive index measured below the gap by 3% on average, while Abbe numbers were about a quarter too high, and absorption near the edge was often only half the measured."}, "notes": ["The onsets share the error of HSE06's gap. In our tests on 150 semiconductors to which it gave 1 to 4 eV, HSE06 missed the measured gap by 0.3 eV on average, and was up to about 1 eV too narrow in ionic ones.", "The remaining notes are on the crystal's structure and ground state.", "Nearly all the compounds of Ra from which the hull is built are copies of like elements' compounds, so a missing competing phase is likelier than usual.", "The gap in r²SCAN is typically 20 to 30% too narrow, by our tests."], "values": {"refractive_index_at_long_wavelengths": 2.84, "electronic_permittivity": 8.09, "refractive_index_at_589_nm": 3.33, "refractive_index_at_589_nm_by_polarisation": {"across c": 3.5, "along c": 2.96}, "birefringence_at_long_wavelengths": 0.29, "birefringence_at_589_nm": 0.542, "abbe_number": null, "onset_of_direct_absorption_at_1_per_μm_eV": 2.3, "onset_above_band_gap_eV": 0.18, "onset_of_direct_absorption_at_10_per_μm_eV": 2.37, "direct_absorption_at_589_nm_per_μm": 0, "efficiency_of_an_ideal_solar_cell_0.5_μm_thick_by_direct_absorption_percent": 14.9}, "structure": {"cell": {"a": 4.282, "c": 5.24}, "sites": [["Ra", "1a", 0, 0, 0], ["Zn", "1b", "1/3", "2/3", 0.4668], ["P", "1c", "2/3", "1/3", 0.5443], ["H", "1b", "1/3", "2/3", 0.14]], "relaxed_in": "r²SCAN", "starting_structure": "a guess, made by putting other elements into another crystal's structure, with its cell estimated from like compounds, by learned potentials and a fit to DFT's volumes"}, "ground_state": {"method": "r²SCAN", "program": "dft", "energy_above_hull_meV_per_atom": 0, "magnetic_order": "none"}, "notes_on_the_results": {"notes": ["Every transition is moved up by 0.45 eV, which makes the least direct gap 2.30 eV, as in HSE06. The band gap in HSE06 is 2.12 eV, and without phonons nothing is absorbed between the two.", "The transition across r²SCAN's least direct gap, at Γ, is allowed: its Kane energy 2|p|²/m is 7.44 eV, as a mean over polarisations (11 across c and 0.00 along c). That is summed over the 2 transitions within about 0.03 eV of the lowest.", "Some polarisation reaches 1 per μm at 2.30 eV, and at 2.50 eV all of them do, a spread of 0.20 eV. By axis, it is first reached at 2.30 eV across c and 2.50 eV along c.", "Up to 9 eV, the mean ε₂, smoothed by 0.1 eV, has a peak of 12 at 3.7 eV.", "The mean index rises by 0.3210 from 656 to 486 nm, for an Abbe number of 7.3, which doesn't count, since the crystal absorbs at or near those wavelengths.", "Sunlight (AM1.5G) offers 12.0 mA/cm² above the band gap of 2.12 eV, of which a film 500 nm thick on a mirror, with no reflection at its front, absorbs 8.9 by direct transitions. With only the radiative loss of a perfect absorber with that gap, a film's efficiency would be 14.9%."]}, "run_times": {"this_property": ["HSE06 single point with band energies (4 atoms, 135 k-points, bands at 6 k-points): 24 s on 16 vCPUs (Intel Xeon).", "r²SCAN single point with independent-particle optics, 2 runs (4 atoms, 243 k-points): 13 s (1 k-point for the optics, 13 empty bands) and 52 s (22 empty bands, k·p interpolation between the k-points) on 4 vCPUs (Intel Xeon).", "Together these used 11 vCPU-minutes."]}}